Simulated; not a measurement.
{"title": "The residual resistivity of Ir (fcc) with Br on sites of Ir, 5.8 for each 100 of all its sites", "composition, at.%": {"Ir": 94.2, "Br": 5.8}, "the perfect crystal": "Ir (fcc), Fm-3m (225)", "series": ["The residual resistivity of Ir (fcc) with Br on sites of Ir", "The residual resistivity of Ir (fcc) with defects, about 6 for each 100 of all the crystal's sites", "The residual resistivity of metals with Br on sites of the host, about 6 for each 100 of all the crystal's sites"], "method": "The Kubo–Greenwood formula, summed by our own script on the levels and velocities of plane-wave PAW DFT in VASP 6.6.1, in r²SCAN, PBEsol and LDA, all on structures that PBEsol relaxed at 400 eV on 2×2×2 k-points. Each method has one self-consistent run on each cell, on 8 other inequivalent k-points, at 400 eV, with a Gaussian smearing of 0.1 eV and the PBE PAW datasets Br and Ir. The runs have no spin, and no moments were tried. A periodic cell conducts perfectly by itself, so each one's conductivity, as a mean over directions, was summed with an added scattering rate η of 0.1 to 0.5 eV (a Lorentzian's half width), and fitted to 1/(ρ + aη) + cη. The result is the cells' mean ρ, and the extrapolation is our own. The atoms are at rest, so it leaves out phonons, as well as grain boundaries, surfaces, spin–orbit coupling and localisation beyond the cell.", "structures found by": "Three supercells of different shapes each had 208 Ir sites. In each, 12 random Ir atoms were replaced by Br. Each cell was shaken and relaxed on the learned potential PET-MAD, and PBEsol then relaxed its atoms and its cell. The disorder is frozen in, and wasn't annealed. We didn't calculate whether the crystal would hold so much, or would hold it in this form, so a real film may instead have other defects, clusters or a second phase.", "our tests": "We compared about 680 of our results with about 3 defects for each 100 sites, in PBEsol, with the dilute limit by another method and program, which they needn't match exactly. In hosts with ample carriers, about 530 defects with no spin gave a median of 0.99 times that limit, with four fifths between 0.78 and 1.22 times, and all between 0.3 and 2.5. Another 70 weak scatterers, whose limit is under 5 µΩ·cm, gave 0.8 to 2.3 times, and 34 that were run with spin 0.2 to 1.9. In semimetals and other hosts with few carriers, 46 gave 0.1 to 3.3 times. That leaves out the cases that we call unresolved and ten whose guests lay in another place, and no larger amount was compared. The functionals share these errors, so their spread is no bound on them.", "lab check": "This method narrowly passed its lab check on crystals. r²SCAN (or PBEsol, for three with moments) was off by a factor of 1.32 on average, where our limit for passing is 1.35, against the measured residual resistivities of 21 crystals with 2 to 26% of vacancies or solutes. It gave 0.6 to 1.3 times the measured value, but 3.5 times for one nitride whose perfect crystal is unstable. It put in the right order all ten pairs that differ only in amount, and whose measured values differ by over 20%. None had interstitials or exchanged atoms, and none was of NiAl, TiN, Ru, Mo, Rh or Ir.", "results": {"r²SCAN": {"the residual resistivity, in µΩ·cm": 28.4, "the same from each cell alone, µΩ·cm": [28.9, 27.7, 28.7], "the same from η of 0.2 to 0.6 eV, µΩ·cm": 28.8, "the same for the perfect crystal, which should give zero, µΩ·cm": 0.1, "states at the Fermi level, per eV and atom": 0.89, "the perfect crystal's states there": 0.81}, "PBEsol": {"the residual resistivity, in µΩ·cm": 28.3, "the same from each cell alone, µΩ·cm": [28.7, 27.8, 28.5], "the same from η of 0.2 to 0.6 eV, µΩ·cm": 28.7, "the same for the perfect crystal, which should give zero, µΩ·cm": 0.1, "states at the Fermi level, per eV and atom": 0.93, "the perfect crystal's states there": 0.84}, "LDA": {"the residual resistivity, in µΩ·cm": 28.1, "the same from each cell alone, µΩ·cm": [28.4, 27.6, 28.4], "the same from η of 0.2 to 0.6 eV, µΩ·cm": 28.5, "the same for the perfect crystal, which should give zero, µΩ·cm": 0.1, "states at the Fermi level, per eV and atom": 0.93, "the perfect crystal's states there": 0.84}}, "the methods' range, as % of their mean": 1, "the resistivity over the number of defects for each 100 of all the sites, µΩ·cm": {"r²SCAN": 4.9, "PBEsol": 4.9, "LDA": 4.9}, "each element's rough share of the states at the Fermi level within the atoms' spheres, in r²SCAN, %": {"Ir": 98, "Br": 2}, "the relaxed cells, in PBEsol": {"density, g/cm³": 21.4, "the perfect crystal's density, g/cm³": 22.6, "swelling over the perfect crystal with as many sites, % by volume (unsure by 0.5 points or more)": 2.0, "the largest principal strain of any cell against the perfect crystal, at equal volumes, % (unsure by up to 2 points)": 0.1, "rms move of the atoms from their sites, Å": 0.1, "shortest and typical distance from an atom of the first element to the nearest of the second, Å": {"Br–Br": [2.87, 3.22], "Br–Ir": [2.42, 2.53], "Ir–Ir": [2.59, 2.67]}}, "the first cell": {"vectors, Å": [[3.859, -9.645, 9.649], [3.863, -7.724, -11.589], [13.508, 5.788, 0.0]], "atoms, Å": [["Br", 17.57, -11.75, -1.77], ["Br", 9.52, -7.48, -5.97], ["Br", 11.91, -11.44, -0.21], ["Br", 15.62, -7.58, -0.21], ["Br", 9.58, -2.03, -7.33], ["Br", 7.37, -3.89, -7.92], ["Br", 5.9, -9.53, -4.09], ["Br", 15.26, 0.17, -3.73], ["Br", 15.42, -0.05, -0.34], ["Br", 7.72, -2.19, -1.94], ["Br", 7.7, -3.46, 3.85], ["Br", 9.63, -4.24, 5.84], ["Ir", 17.37, -3.87, -9.65], ["Ir", 17.37, -5.81, -7.74], ["Ir", 17.38, -7.71, -5.82], ["Ir", 15.51, -11.56, -3.86], ["Ir", 17.37, -9.62, -3.92], ["Ir", 19.29, -7.71, -3.88], ["Ir", 15.45, -13.55, -1.98], ["Ir", 19.33, -9.62, -1.96], ["Ir", 11.6, -5.81, -9.67], ["Ir", 13.51, -3.91, -9.62], ["Ir", 15.49, -1.92, -9.6], ["Ir", 9.6, -9.65, -7.77], ["Ir", 11.64, -7.74, -7.77], ["Ir", 13.53, -5.82, -7.72], ["Ir", 15.45, -3.88, -7.74], ["Ir", 9.63, -11.59, -5.75], ["Ir", 11.54, -9.58, -5.72], ["Ir", 13.5, -7.74, -5.79], ["Ir", 15.44, -5.8, -5.8], ["Ir", 17.33, -3.89, -5.84], ["Ir", 9.65, -13.54, -3.87], ["Ir", 11.53, -11.57, -3.81], ["Ir", 13.52, -9.61, -3.86], ["Ir", 15.43, -7.73, -3.86], ["Ir", 17.35, -5.82, -3.88], ["Ir", 9.62, -15.46, -1.94], ["Ir", 11.56, -13.56, -1.96], ["Ir", 13.61, -11.59, -2.03], ["Ir", 15.44, -9.67, -1.99], ["Ir", 17.42, -7.76, -1.99], ["Ir", 15.41, -11.53, 0.0], ["Ir", 17.4, -9.64, 0.05], ["Ir", 19.29, -7.73, 0.01], ["Ir", 5.77, -7.73, -9.68], ["Ir", 7.73, -5.83, -9.72], ["Ir", 9.75, -3.92, -9.73], ["Ir", 5.79, -9.66, -7.72], ["Ir", 7.68, -7.72, -7.79], ["Ir", 9.7, -5.75, -7.78], ["Ir", 11.63, -3.91, -7.75], ["Ir", 13.48, -1.93, -7.74], ["Ir", 15.46, 0.0, -7.69], ["Ir", 5.78, -11.66, -5.84], ["Ir", 7.73, -9.72, -5.82], ["Ir", 11.64, -5.77, -5.77], ["Ir", 13.53, -3.87, -5.8], ["Ir", 15.44, -1.98, -5.83], ["Ir", 7.73, -11.62, -3.85], ["Ir", 9.62, -9.67, -3.83], ["Ir", 11.61, -7.72, -3.83], ["Ir", 13.52, -5.8, -3.86], ["Ir", 15.48, -3.86, -3.88], ["Ir", 7.7, -13.52, -1.95], ["Ir", 9.58, -11.6, -1.95], ["Ir", 11.55, -9.61, -1.97], ["Ir", 13.47, -7.69, -1.95], ["Ir", 15.44, -5.74, -1.98], ["Ir", 17.36, -3.88, -1.91], ["Ir", 7.7, -15.45, -0.01], ["Ir", 9.55, -13.52, -0.09], ["Ir", 13.59, -9.56, 0.0], ["Ir", 17.42, -5.75, 0.02], ["Ir", 15.47, -9.63, 1.94], ["Ir", 17.41, -7.71, 1.99], ["Ir", 3.86, -7.73, -7.72], ["Ir", 5.73, -5.84, -7.74], ["Ir", 5.79, -7.7, -5.84], ["Ir", 7.69, -5.78, -5.73], ["Ir", 9.69, -3.95, -5.72], ["Ir", 11.65, -1.95, -5.75], ["Ir", 13.5, -0.02, -5.82], ["Ir", 7.72, -7.71, -3.77], ["Ir", 9.67, -5.77, -3.8], ["Ir", 11.6, -3.87, -3.83], ["Ir", 13.5, -1.99, -3.87], ["Ir", 5.8, -11.6, -1.92], ["Ir", 7.75, -9.64, -1.88], ["Ir", 9.65, -7.72, -1.93], ["Ir", 11.59, -5.81, -1.92], ["Ir", 13.5, -3.87, -1.92], ["Ir", 15.44, -2.06, -1.94], ["Ir", 7.72, -11.57, -0.01], ["Ir", 9.61, -9.62, 0.02], ["Ir", 11.59, -7.74, 0.01], ["Ir", 13.47, -5.78, 0.02], ["Ir", 15.42, -3.87, 0.04], ["Ir", 7.72, -13.51, 1.93], ["Ir", 9.58, -11.52, 1.97], ["Ir", 11.51, -9.58, 1.95], ["Ir", 13.49, -7.74, 1.95], ["Ir", 15.43, -5.76, 1.98], ["Ir", 17.37, -3.86, 1.94], ["Ir", 13.51, -9.59, 3.9], ["Ir", 15.44, -7.71, 3.83], ["Ir", 17.37, -5.78, 3.86], ["Ir", 3.88, -5.8, -5.81], ["Ir", 5.75, -3.85, -5.75], ["Ir", 7.66, -1.87, -5.68], ["Ir", 3.83, -7.71, -3.86], ["Ir", 5.75, -5.82, -3.86], ["Ir", 7.7, -3.9, -3.9], ["Ir", 9.68, -1.92, -3.88], ["Ir", 11.6, -0.01, -3.86], ["Ir", 13.46, 1.98, -3.88], ["Ir", 5.78, -7.69, -1.87], ["Ir", 7.72, -5.78, -1.91], ["Ir", 9.7, -3.89, -1.91], ["Ir", 11.56, -1.93, -1.93], ["Ir", 13.41, -0.02, -1.92], ["Ir", 5.8, -9.66, -0.01], ["Ir", 7.71, -7.72, -0.01], ["Ir", 9.66, -5.8, 0.01], ["Ir", 11.59, -3.86, 0.0], ["Ir", 13.48, -1.97, 0.03], ["Ir", 5.8, -11.57, 1.93], ["Ir", 7.71, -9.64, 1.94], ["Ir", 9.63, -7.71, 1.93], ["Ir", 11.58, -5.8, 1.94], ["Ir", 13.52, -3.87, 1.93], ["Ir", 15.44, -1.96, 1.97], ["Ir", 7.69, -11.55, 3.87], ["Ir", 9.63, -9.63, 3.87], ["Ir", 11.58, -7.71, 3.86], ["Ir", 13.52, -5.79, 3.85], ["Ir", 15.44, -3.85, 3.88], ["Ir", 13.52, -7.73, 5.78], ["Ir", 15.44, -5.77, 5.77], ["Ir", 17.37, -3.86, 5.79], ["Ir", 5.82, -13.47, 3.83], ["Ir", 3.89, -3.82, -3.87], ["Ir", 5.74, -1.89, -3.87], ["Ir", 7.7, 0.04, -3.85], ["Ir", 3.94, -5.8, -1.92], ["Ir", 5.75, -3.89, -1.92], ["Ir", 9.69, 0.03, -1.93], ["Ir", 11.59, 1.94, -1.94], ["Ir", 13.5, 3.87, -1.94], ["Ir", 3.9, -7.77, 0.02], ["Ir", 5.78, -5.8, 0.04], ["Ir", 7.72, -3.91, 0.08], ["Ir", 9.71, -1.92, 0.03], ["Ir", 11.6, 0.0, 0.02], ["Ir", 13.48, 1.96, 0.03], ["Ir", 5.79, -7.73, 1.94], ["Ir", 7.71, -5.83, 1.92], ["Ir", 9.7, -3.88, 1.91], ["Ir", 11.6, -1.93, 1.94], ["Ir", 13.49, 0.0, 1.96], ["Ir", 5.78, -9.64, 3.87], ["Ir", 7.7, -7.71, 3.86], ["Ir", 9.66, -5.85, 3.81], ["Ir", 11.61, -3.84, 3.82], ["Ir", 13.5, -1.93, 3.86], ["Ir", 15.44, -0.02, 3.82], ["Ir", 5.79, -11.56, 5.78], ["Ir", 7.7, -9.63, 5.8], ["Ir", 9.64, -7.71, 5.79], ["Ir", 11.63, -5.82, 5.78], ["Ir", 13.49, -3.84, 5.79], ["Ir", 15.44, -1.93, 5.77], ["Ir", 11.59, -7.76, 7.71], ["Ir", 13.51, -5.83, 7.66], ["Ir", 15.47, -3.84, 7.67], ["Ir", 1.96, -3.74, -1.92], ["Ir", 3.88, -1.9, -1.91], ["Ir", 5.76, 0.04, -1.93], ["Ir", 3.87, -3.82, 0.02], ["Ir", 5.76, -1.9, 0.03], ["Ir", 7.72, 0.03, 0.0], ["Ir", 9.66, 1.93, -0.01], ["Ir", 11.6, 3.83, -0.03], ["Ir", 3.86, -5.8, 1.95], ["Ir", 5.74, -3.9, 1.89], ["Ir", 7.74, -1.87, 1.84], ["Ir", 9.67, 0.03, 1.89], ["Ir", 11.59, 1.93, 1.93], ["Ir", 3.85, -7.73, 3.85], ["Ir", 5.76, -5.82, 3.87], ["Ir", 9.71, -1.86, 3.83], ["Ir", 11.57, 0.01, 3.87], ["Ir", 5.77, -7.73, 5.78], ["Ir", 7.64, -5.86, 5.8], ["Ir", 11.6, -1.9, 5.78], ["Ir", 5.77, -9.65, 7.72], ["Ir", 7.68, -7.74, 7.73], ["Ir", 9.64, -5.85, 7.76], ["Ir", 1.91, -1.93, 0.02], ["Ir", 3.85, 0.0, -0.02], ["Ir", 5.79, 1.9, -0.02], ["Ir", 1.93, -3.84, 1.96], ["Ir", 3.83, -1.93, 1.93], ["Ir", 5.79, 0.0, 1.94], ["Ir", 3.87, -3.89, 3.85], ["Ir", 3.85, -5.8, 5.78], ["Ir", 3.85, -7.71, 7.71], ["Ir", 17.35, -3.85, 9.63]]}, "run_times": ["relaxations with the learned potential PET-MAD, and not DFT, 4 runs (208 atoms): 32 to 99 s each on 4 vCPUs (AMD EPYC).", "PBEsol relaxation, in VASP, 8 runs (208 atoms): 1,174 to 7,831 s each on 32 vCPUs (AMD EPYC, Intel Xeon).", "r²SCAN single point with optical matrix elements, in VASP, 6 runs (208 atoms): 3,081 to 6,899 s each on 32 vCPUs (AMD EPYC, Intel Xeon).", "PBEsol single point with optical matrix elements, in VASP, 6 runs (208 atoms): 2,370 to 5,364 s each on 32 vCPUs (AMD EPYC, Intel Xeon).", "LDA single point with optical matrix elements, in VASP, 6 runs (208 atoms): 1,721 to 5,490 s each on 32 vCPUs (AMD EPYC, Intel Xeon)."]}